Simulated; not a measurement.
{"formula": "Rh2MnGe", "space_group": "I4/mmm", "property": "relaxed structure and ground state", "method": {"name": "vdW-DF3-opt2", "program": "VASP 6.6.1", "in_general": "The crystal is relaxed with density functional theory in VASP, a plane-wave PAW code, using vdW-DF3-opt2, a nonlocal van der Waals functional, with spin. DFT starts from a learned potential's guess (PET-MAD or PET-OMat) where that lies near the starting structure, and from the starting structure too where the guess goes far. A few collinear magnetic orders are tried wherever a moment survives, and the relaxation keeps the starting symmetry unless such an order lowers it. All this is at 0 K, for perfectly ordered crystals, without zero-point energy, spin–orbit coupling or a Hubbard U. VASP gives the energies, forces and stresses, and our own optimiser moves the atoms and the cell, with the stress corrected for the finite cutoff.", "caveats": ["This functional's exchange is a GGA's, which makes a magnetic insulator's gap far too narrow, or closes it. In our test rev-vdW-DF2 gave NiCl₂ 1.0 eV, where HSE06 gave 4.2."]}, "notes": ["This functional's exchange is a GGA's, which makes a magnetic insulator's gap far too narrow, or closes it. In our test rev-vdW-DF2 gave NiCl₂ 1.0 eV, where HSE06 gave 4.2."], "values": {"volume_Å3_per_atom": 13.63, "density_g_per_cm3": 10.15, "formation_energy_eV_per_atom": -0.408, "band_gap_eV": 0.0, "magnetic_order": "antiferromagnetic", "net_spin_moment_μB_per_formula_unit": 0.0, "largest_atomic_spin_moment_μB": 3.48}, "structure": {"cell": {"a": 4.016, "c": 6.76}, "sites": [["Rh", "4d", 0, 0.5, 0.25], ["Mn", "2a", 0, 0, 0], ["Ge", "2b", 0, 0, 0.5]], "relaxed_in": "vdW-DF3-opt2", "starting_structure": "a calculated one from the Materials Project", "before_relaxation": {"space_group": "Fm-3m", "cell": {"a": 6.041}, "sites": [["Rh", "8c", 0.25, 0.25, 0.25], ["Mn", "4a", 0, 0, 0], ["Ge", "4b", 0.5, 0.5, 0.5]]}}, "notes_on_the_results": {"notes": ["Relaxed Rh₂MnGe: space group I4/mmm, 4 atoms in the primitive cell, 13.63 Å³ per atom, 10.15 g/cm³", "The crystal began in space group Fm-3m with 4 atoms in the primitive cell, and lost some of that symmetry.", "Neighbours: Rh has 4 Mn at 2.62 Å, 4 Ge at 2.62 Å and 4 Rh at 2.84 Å [cuboctahedron]. Mn has 8 Rh at 2.62 Å and 4 Ge at 2.84 Å [cuboctahedron]. Ge has 8 Rh at 2.62 Å and 4 Mn at 2.84 Å [cuboctahedron].", "Formation energy: −0.408 eV per atom, from fcc Rh (space group Fm-3m), antiferromagnetic fcc Mn (space group Fm-3m, not its usual form) and Ge (space group Fd-3m).", "Magnetism: antiferromagnetic, with no net moment. Spins are parallel out to 4.02 Å, and opposed in all of the Mn–Mn pairs at 4.41 Å and in none at 5.68 Å. The spins form alternating (001) layers, 3.4 Å apart. In the usual cubic axes of the undistorted crystal, they are (100) layers. The moments within atomic spheres, whose radii are about 0.4 of each atom's shortest bond and so grow with it, are Mn ±3.48, Ge ±0.04 μB.", "This is the lowest state found from six collinear starts. On the structure to which parallel spins first relaxed, rougher runs with fewer k-points give the states these energies in meV per Mn, by the share of Mn–Mn pairs that are opposed: parallel, 0; 1/4 at 4.27 Å and half at 6.03 Å, +35; 2/3 at 4.27 Å and 1/3 at 6.03 Å, +51; this order (2/3 at 4.27 Å and none at 6.03 Å), +61. With each relaxed and with the full k-points, this state lies 53 meV per Mn below parallel spins. The list leaves out further states, from +68 up.", "This order ends lower than in the list, after a relaxation that strains the crystal by up to 11.4%.", "Parallel spins gain 28 meV per Mn by a distortion that changes the crystal's symmetry, to which an opposed order led, and the comparison allows for that.", "Band gap (vdW-DF3-opt2): none, so it is a metal. Its electrons could fill whole bands, but these overlap the next by at least 0.95 eV. The density of states at the Fermi level, averaged over about 0.1 eV, is 0.26 per eV per atom."]}, "run_times": {"this_calculation": ["VASP, vdW-DF3-opt2 single point, 9 runs (spin-polarised): from 28 s (4 atoms, 5×5×5 k-mesh, light settings) to 3.6 min (8 atoms, 392 k-points) on 16 vCPUs, summing to 14 min.", "VASP, vdW-DF3-opt2 single point, 2 runs (16 atoms, 128 k-points, spin-polarised, light settings): 3.1 min each on 32 vCPUs (AMD EPYC).", "The learned potential PET-OMat, finite-difference Hessian to precondition DFT's relaxation, 6 runs: from 8 s (4 atoms) to 10 s (8 atoms) on 4 vCPUs (Intel Xeon), summing to 52 s.", "VASP, vdW-DF3-opt2 relaxation, 6 runs (spin-polarised): from 2.0 min (4 atoms, 7×7×7 k-mesh, 2 steps) to 13 min (8 atoms, 245 k-points, 8 steps) on 16 vCPUs, summing to 33 min.", "VASP, vdW-DF3-opt2 single point with band energies (8 atoms, 392 k-points, bands at 123 k-points, spin-polarised): 5.6 min on 16 vCPUs (AMD EPYC).", "Together these used 17 vCPU-hours."]}}